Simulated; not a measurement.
{"formula": "LiInF4", "space_group": "Pbcn", "property": "spin–orbit splittings at the band edges", "method": {"name": "r²SCAN with spin–orbit coupling", "program": "dft", "known_error": "In our tests on 11 semiconductors with no atom heavier than tellurium, r²SCAN's split-off energies were typically 5% under the measured ones (in Carrier and Wei, arXiv:cond-mat/0403409), while its gaps are usually too narrow, and its spin splittings have had only one test against measurement (Sakano et al., arXiv:1205.3005)."}, "notes": ["The bands, and so the gap, were made self-consistent with spin–orbit coupling, with no atom moved.", "The crystal has an inversion, which with time reversal keeps every level twofold, so no band's spins are split.", "The remaining notes are on the crystal's structure and ground state.", "The gap of a halide in r²SCAN is typically 25 to 35% too narrow, by our tests."], "values": {"r²SCAN_gap_without_the_coupling_eV": 5.18, "r²SCAN_gap_with_the_coupling_eV": 5.18, "valence_top_at": "Γ", "conduction_bottom_at": "Γ", "valence_spin_splitting_meV": 0, "valence_spin_splitting_coefficient_α_eV_Å": 0, "conduction_spin_splitting_meV": 0, "conduction_spin_splitting_coefficient_α_eV_Å": 0}, "structure": {"cell": {"a": 4.759, "b": 11.683, "c": 4.977}, "sites": [["Li", "4c", 0, 0.0551, 0.25], ["In", "4c", 0, 0.3322, 0.25], ["F", "8d", 0.2273, 0.1916, 0.0833], ["F", "8d", 0.2362, 0.0561, 0.5676]], "relaxed_in": "r²SCAN", "starting_structure": "a measured one from the Crystallography Open Database"}, "ground_state": {"method": "r²SCAN", "program": "dft", "energy_above_hull_meV_per_atom": 0, "magnetic_order": "none"}, "notes_on_the_results": {"notes": ["Without the coupling, neither edge is a threefold level that lies clear of the other bands, so no split-off energy is given."]}, "run_times": {"this_property": ["r²SCAN+SOC single point with band energies (24 atoms, 32 k-points, with a search for the band edges over many further k-points): 15 s on 16 vCPUs (AMD EPYC)."]}}